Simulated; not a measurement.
{"formula": "SrPd5Ge3", "space_group": "Cmcm", "property": "Bader charges", "method": {"name": "r²SCAN, with Bader's analysis of the density", "program": "our DFT code", "known_error": "In our tests on over 100 crystals, our DFT code's and VASP's mean charges of an element differed by 0.01 e in the median, and by about 0.3 e at most, in perchlorates, where our DFT code's match a calculation with all the electrons."}, "notes": ["Sites are numbered by element in the order of the structure's list, and are given only where an element's atoms differ by 0.05 e or more.", "A Bader charge is not an oxidation state: in a salt it's usually smaller, and in an alloy it also counts how the atoms share the space.", "Our own script averages the atoms' charges, and gives any maximum of the density on a bond between two like atoms of a non-metal or metalloid to those atoms.", "Electrons between the atoms, as in an electride, count as an atom's unless the density has a maximum there."], "caution": "The crystal's structure or ground state is in some doubt; see the notes after the results.", "structure": {"cell": {"a": 3.964, "b": 12.974, "c": 12.843}, "sites": [["Sr", "4c", 0, 0.1557, 0.25], ["Pd", "4a", 0, 0, 0], ["Pd", "8f", 0, 0.2003, 0.5704], ["Pd", "8f", 0, 0.4477, 0.1441], ["Ge", "4c", 0, 0.8871, 0.25], ["Ge", "8f", 0, 0.3821, 0.5399]], "relaxed_in": "r²SCAN", "starting_structure": "a calculated one from the Alexandria database"}, "values": {"mean_charges_e": {"Sr": 1.46, "Pd": -0.41, "Ge": 0.19}, "charges_of_unlike_sites_e": {"Pd1": -0.34, "Pd2": -0.41, "Pd3": -0.43, "Ge1": 0.15, "Ge2": 0.21}, "mean_basin_volumes_Å3": {"Sr": 20.0, "Pd": 18.9, "Ge": 16.9}}, "ground_state": {"method": "r²SCAN", "program": "our DFT code", "energy_above_hull_meV_per_atom": 27, "magnetic_order": "none"}, "notes_on_the_results": {"notes": ["The remaining notes are on the crystal's structure and ground state.", "The crystal lies 27 meV per atom above another structure of this formula, one built by analogy with a form of CePd₅Ge₃, in space group Pnma."]}, "run_times": {"this_property": ["Our DFT code, r²SCAN single point with Bader charges (18 atoms, 324 k-points): 48 s on 16 vCPUs (Intel Xeon)."]}}